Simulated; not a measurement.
{"formula": "K2Mn(PO4)2", "space_group": "P-3", "property": "magnetic ordering temperature, exchange couplings and magnons", "method": {"name": "r²SCAN+U (U = 1.7 eV on Mn) fit to collinear orders' energies, with a classical Monte Carlo", "program": "The DFT code and UppASD 6.0.2", "known_error": "On oxides and fluorides with a U it was mostly too low, and came within a quarter of the measured ordering temperature for 7 of 9 in our first test but only 1 of 11 in a second, where it gave 0.1 to 2 times the measured one, and it was far too high for a ferromagnetic iodide."}, "notes": ["These values belong to the calculated collinear order, which may well not be the real one, and another order would have others.", "The couplings are from the energies of collinear orders, with the relaxed crystal held. 6 runs were made, in cells of up to 26 atoms. The k-meshes have 24 to 36 points.", "The Curie–Weiss temperature is much rougher than an ordering temperature, and can have the wrong sign where couplings compete.", "A coupling's neighbours are the number of such pairs that an atom of its first site has, on average.", "With the same couplings, quantum spins S would have mean-field and Curie–Weiss temperatures (S + 1)/S times as large as these classical ones.", "With a U the couplings and magnons may still be too strong. Classical spins order too low, which can hide that in the temperature.", "The remaining notes are on the crystal's structure and ground state.", "In our tests on oxides, the gap in r²SCAN with a U missed measured ones by 0.5 eV on average, and was about as often too wide as too narrow.", "r²SCAN+U can choose the wrong magnetic order, or give one to a crystal that really has none."], "caution": "The crystal's structure or ground state is in some doubt; see the notes after the results.", "values": {"curie_temperature_K": 1.6, "mean_field_temperature_K": 2.8, "curie_weiss_temperature_K": 2.8, "model_keeps_the_order": true, "magnon_bandwidth_meV": 0.72, "spin_wave_stiffness_meV_Å2": 1.2, "exchange_stiffness_pJ_per_m": 0.01, "mean_spins_with_what_they_induce_μB": {"Mn": 3.0}, "chief_couplings": [{"pair": "Mn–Mn", "distance_Å": 4.85, "neighbours": 6, "J_meV": 0.12}, {"pair": "Mn–Mn", "distance_Å": 8.96, "neighbours": 2, "J_meV": 0.0}]}, "structure": {"cell": {"a": 4.851, "c": 8.962}, "sites": [["K", "2d", "1/3", "2/3", 0.3551], ["Mn", "1a", 0, 0, 0], ["P", "2d", "1/3", "2/3", 0.8234], ["O", "2d", "1/3", "2/3", 0.6537], ["O", "6g", 0.0575, 0.3419, 0.8768]], "relaxed_in": "r²SCAN+U (U = 1.7 eV on Mn)", "starting_structure": "a calculated one from the Open Quantum Materials Database"}, "ground_state": {"method": "r²SCAN+U", "program": "dft", "energy_above_hull_meV_per_atom": 0, "magnetic_order": "ferromagnetic", "kind_of_order_is_decided_in_this_method": false}, "notes_on_the_results": {"notes": ["They are fitted to E = −Σ J e·e over pairs of unit vectors, so a positive J favours parallel spins. There are 2 couplings, out to 9.0 Å, which take in those of longer bonds. The fit has no separate term for one bond within that reach, at 8.40 Å, so its coupling is either missing or taken in by others. The fit misses the energies by 0.00 meV per spin, where those energies span 0.48 meV per spin.", "All of one atom's couplings add up to: Mn +0.72 meV.", "In the model this order is stable against every small turn, so no spiral, canting or other order lies lower.", "The magnons are from linear spin-wave theory without anisotropy. Their stiffness is the geometric mean of three principal values that run from 0.21 to 2.8 meV Å².", "The remaining notes are on the crystal's structure and ground state.", "The magnetic order is undecided, since the lowest states are too close to rank with confidence."]}, "run_times": {"this_property": ["r²SCAN+U single point, 4 runs (26 atoms, spin-polarised): from 6 s (24 k-points) to 16 s (36 k-points) on 16 vCPUs, summing to 46 s.", "r²SCAN+U single point, 2 runs (26 atoms, 36 k-points, spin-polarised): 19 to 23 s each on 4 vCPUs (Intel Xeon).", "UppASD, classical Heisenberg Monte Carlo temperature scan with the model's ground state and spin waves (1 spin and 4 couplings per cell, supercells of some thousands of spins): 24 s on 16 vCPUs (AMD EPYC).", "Together these used 21 vCPU-minutes."]}}